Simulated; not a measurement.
{"formula": "Ga2SbP", "space_group": "I-42d", "property": "point defect", "of": {"defect": "interstitial Sb"}, "method": {"name": "HSE06 supercell at one k-point, with the atoms held where r²SCAN left them after a search in PBEsol, and corrected for its size", "program": "VASP 6.6.1, with our DFT code for the band gap and the permittivities, and pydefect 0.10.1 for the correction"}, "notes": ["Only its likeliest places were calculated, so a lower one may have been missed. Only the nearest neighbours are listed, so longer bonds may be left out.", "Each charge's spin was chosen at a k-point that splits degenerate levels, and in PBEsol unless another came close there, so a higher one may be the true one.", "The remaining notes are on the crystal's structure and ground state.", "The gap in r²SCAN is typically 20 to 30% too narrow, by our tests.", "With spin–orbit coupling a gap in r²SCAN is usually too narrow, so it needn't be nearer the real one than the gap without."], "values": {"host_band_gap_eV": 1.6, "stable_charges": [1, -1], "transition_levels": [{"charges": "+1/-1", "above_valence_band_eV": 0.78, "below_conduction_band_eV": 0.82}]}, "structure": {"cell": {"a": 5.795, "c": 11.494}, "sites": [["Ga", "8d", 0.2872, 0.25, 0.125], ["Sb", "4a", 0, 0, 0], ["P", "4b", 0, 0, 0.5]], "relaxed_in": "r²SCAN", "starting_structure": "a calculated one from the Alexandria database"}, "ground_state": {"method": "r²SCAN", "program": "our DFT code", "energy_above_hull_meV_per_atom": 37, "magnetic_order": "none"}, "notes_on_the_results": {"notes": ["Charges from +1 to −3 were calculated, in a supercell of 48 atoms whose images lie 10.8 Å apart. There, at one mean-value k-point, away from Γ, VASP relaxed 44 defect structures with PBEsol, and then, with r²SCAN, the best at each charge that the defect held. A relaxation stops, often at its first step in the second functional, once it is predicted to gain under 4 meV more in the first or 8 meV in the second, and that gain is counted. One that runs out of steps may have up to 50 meV left. The size correction (after Kumagai and Oba) uses a static permittivity of 14.0.", "VASP then ran HSE06 on four of the defect's structures and on the perfect cell, with the atoms held. Those are the states that were stable in r²SCAN or might become so, and the hybrid hasn't tested any other charge. The valence-band top is the perfect cell's highest level, moved by r²SCAN's step from its k-point to the true top, and the gap of 1.6 eV is HSE06's by our DFT code. These values leave out spin–orbit coupling, which narrows the ground state's gap by 0.10 eV.", "As the Fermi level rises through the gap, the defect's charge goes from +1 to −1. (+1/−1) lies 0.78 eV above the valence-band top and 0.82 eV below the conduction-band bottom. It takes more than one electron at once (negative U), and there the charge 0 lies 0.14 eV higher.", "Counting from the valence-band top, the study from r²SCAN's energies, in the same gap, has (+1/−1) at 0.66 eV.", "At a charge of −1, it has 4 Ga at 2.54 to 2.60 Å, and one P atom has moved 3.3 Å away from it. At a charge of +1, it has 4 Ga at 2.58 to 2.63 Å, and one P atom has moved 3.2 Å away from it.", "Where this defect's charge is −1, an atom has left its site, or a carrier lies some way off, so the defect has no clear centre. The size correction's point charge is then put at whichever of several places, among the defect's parts, makes the correction largest. One point charge describes so extended a defect only roughly, so that energy and its levels are less sure.", "At charges of +1, −1 and −3, 13 of the structures began with this Sb exchanged with a nearby P. Low-lying results were relaxed at neighbouring charges too. At least one of those runs didn't settle, or rearranged the whole cell, and is left out. The promising ones were relaxed with r²SCAN too, and were to count only where they lay over 0.05 eV below the best other structure. In VASP's runs with r²SCAN, those led to a lower structure than the rest of the search did, by 0.53 eV at +1, 0.28 eV at 0 and 0.54 eV at −1. At 0 the hybrid was run both on the best of those structures and on the best other one, and took the lower by its own energies. At +1, 0 and −1 this Sb has taken the place of one P, and lies 0.08 to 0.30 Å from that site. So the defect is there really Sb on P's site, with an interstitial P 3.21 to 3.58 Å away. At +1 that P has 1 Ga at 2.26 Å and 2 Sb at 2.50 Å. At 0 that P is bonded to one of the host's P, at 2.11 Å. At −1 that P is bonded to one of the host's P, at 2.13 Å. No barrier between the forms was calculated, so a higher one may persist, with other levels. The distortions that might trap a carrier at −1 were sought only on the Sb and the atoms nearest it, which needn't include the displaced P. Once this Sb has the site of one P, and that atom lies about 4.5 Å away or more, the two are taken as separate defects, and aren't counted here. Those may together cost less."], "on_the_method": {"known_error": "This sort of defect wasn't checked systematically, but donors' levels deeper than 0.1 eV were 0.3 eV from measured ones on average, and anion vacancies' 0.5 eV."}}, "run_times": {"this_property": ["Our DFT code, r²SCAN single point (8 atoms, 75 k-points): 10 s on 4 vCPUs (Intel Xeon Platinum 8259CL).", "Our DFT code, HSE06 single point with band energies (8 atoms, 75 k-points, bands at 3 k-points): 62 s on 16 vCPUs (Intel Xeon).", "Our DFT code, r²SCAN single point with band energies (8 atoms, 5×5×5 k-mesh, bands at 4 k-points): 13 s on 4 vCPUs (Intel Xeon Platinum 8259CL).", "Our DFT code, r²SCAN DFPT Γ-point phonons, permittivity and Born charges with their ground state (8 atoms, 147 k-points, 9×9×9 k-mesh for the density and further k-points of its own for the field's response): 66 s on 16 vCPUs (AMD EPYC).", "pydefect, finite-size charge corrections, 49 runs: 2 to 4 s each on 4 vCPUs, summing to 2.2 min.", "Its runs, timed or not, include those on the perfect crystal, and the semilocal search for the defect's structures."]}}